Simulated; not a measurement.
{"formula": "P3N5", "space_group": "C2/c", "property": "point defect", "of": {"defect": "Si on N's site", "site": ["N", "8f", 0.1448, 0.3554, 0.9001]}, "method": {"name": "HSE06 supercell at one k-point, with the atoms held where r²SCAN left them after a search in PBEsol, and corrected for its size", "program": "VASP 6.6.1, with our DFT code for the band gap and the permittivities, and pydefect 0.10.1 for the correction", "known_error": "Only two deep acceptors' levels were checked, which were 0.06 and 0.13 eV deeper than measured."}, "notes": ["The remaining notes are on the crystal's structure and ground state.", "A measured crystal that otherwise matches it is reported with a distortion to a lower symmetry, which the calculated one lacks.", "The gap in r²SCAN is typically 20 to 30% too narrow, by our tests."], "caution": "Some of these results are doubtful; see the notes after them.", "values": {"host_band_gap_eV": 5.06, "stable_charges": [3, 2, 1, 0, -1], "transition_levels": [{"charges": "+3/+2", "above_valence_band_eV": 0.27, "below_conduction_band_eV": 4.79}, {"charges": "+2/+1", "above_valence_band_eV": 0.99, "below_conduction_band_eV": 4.07}, {"charges": "+1/0", "above_valence_band_eV": 1.19, "below_conduction_band_eV": 3.87}, {"charges": "0/-1", "above_valence_band_eV": 1.65, "below_conduction_band_eV": 3.41}]}, "structure": {"cell": {"a": 8.132, "b": 5.862, "c": 9.183, "beta": 115.73}, "sites": [["P", "4e", 0, 0.4825, 0.25], ["P", "8f", 0.134, 0.2041, 0.0551], ["N", "4a", 0, 0, 0], ["N", "8f", 0.1315, 0.3612, 0.1914], ["N", "8f", 0.1448, 0.3554, 0.9001]], "relaxed_in": "r²SCAN", "starting_structure": "a measured one from the Crystallography Open Database"}, "ground_state": {"method": "r²SCAN", "program": "our DFT code", "energy_above_hull_meV_per_atom": 0, "magnetic_order": "none"}, "notes_on_the_results": {"notes": ["Charges from +3 to −1 were calculated, in a supercell of 80 atoms whose images lie 9.7 Å apart. There, at one mean-value k-point, away from Γ, VASP relaxed 16 defect structures with PBEsol, and then, with r²SCAN, the best at each charge that the defect held. A relaxation stops, often at its first step in the second functional, once it is predicted to gain under 4 meV more in the first or 8 meV in the second, and that gain is counted. One that runs out of steps may have up to 50 meV left. The size correction (after Kumagai and Oba) uses a static permittivity of 7.7 to 8.7 by axis. Of three sites it is on the one that is lowest at a charge of −1, by 0.29 and 0.57 eV in PBEsol. Its other charges were started only there, and on another site its levels may differ. Of the five sites that N has, only three were calculated.", "VASP then ran HSE06 on five of the defect's structures and on the perfect cell, with the atoms held. Those are the states that were stable in r²SCAN or might become so, and the hybrid hasn't tested any other charge. The valence-band top is the perfect cell's highest level, moved by r²SCAN's step from its k-point to the true top, and the gap of 5.1 eV is HSE06's by our DFT code.", "As the Fermi level rises through the gap, the defect's charge goes from +3 to +2, then +1, then 0, then −1. (+3/+2) lies 0.27 eV above the valence-band top and 4.79 eV below the conduction-band bottom. (+2/+1) lies 0.99 eV above the valence-band top and 4.07 eV below the conduction-band bottom. (+1/0) lies 1.19 eV above the valence-band top and 3.87 eV below the conduction-band bottom. (0/−1) lies 1.65 eV above the valence-band top and 3.41 eV below the conduction-band bottom.", "Counting from the valence-band top, the study from r²SCAN's energies, in the same gap, has (+3/+2) at 0.36 eV; (+2/+1) at 0.98 eV; (+1/0) at 1.17 eV; (0/−1) at 1.72 eV.", "At a charge of −1, it has 3 P at 2.13 to 2.20 Å, where N had 3 P at 1.67 to 1.71 Å, and lies 1.1 Å off the site. At a charge of 0, with one unpaired electron and 60% of the atoms' spin on one Si, it has 3 P at 2.11 to 2.16 Å, where N had 3 P at 1.67 to 1.71 Å, and lies 0.8 Å off the site. At a charge of +1, it has 1 N at 1.93 Å and 3 P at 2.14 to 2.24 Å, where N had 3 P at 1.67 to 1.71 Å, and lies 1.0 Å off the site. At a charge of +2, with one unpaired electron and 54% of the atoms' spin on two P and one N, it has 3 N at 1.89 to 1.97 Å, where N had 3 P at 1.67 to 1.71 Å (of which 3 P are now 2.89 to 3.13 Å away), and lies 2.5 Å off the site. At a charge of +3, it has 4 N at 1.86 to 2.09 Å, where N had 3 P at 1.67 to 1.71 Å (of which 3 P are now 2.68 to 2.87 Å away), and lies 2.3 Å off the site.", "That near the valence-band top, and at so high a charge, (+3/+2) may not lie in the gap at all, given the error of the correction for the cell's size.", "At a charge of +2 and +3 it has moved so far that it is really an interstitial beside a vacancy. Only the nearest neighbours are listed, so longer bonds may be left out.", "The charge +1 is stable by only 0.10 eV, which is within this method's error, so it may not be stable at all. HSE06 often makes so wide a gap too narrow, by a few tenths of an eV or, in the widest, by over 2 eV, so levels may lie further from one edge or both than is given, and one just inside the true gap may be missed.", "The remaining notes are on the crystal's structure and ground state.", "The crystal's relaxation began in space group Cc with 16 atoms in the primitive cell, and ended within 0.03 Å of the higher symmetry of space group C2/c."]}, "run_times": {"this_property": ["Our DFT code, r²SCAN single point (16 atoms, 50 k-points): 17 s on 4 vCPUs (Intel Xeon).", "Our DFT code, r²SCAN single point (16 atoms, 192 k-points): 9 s on 16 vCPUs (AMD EPYC).", "Our DFT code, HSE06 single point with band energies (16 atoms, 30 k-points, bands at 2 k-points): 54 s on 16 vCPUs (AMD EPYC).", "Our DFT code, r²SCAN single point with band energies (16 atoms, 120 k-points, bands at 4 k-points): 15 s on 4 vCPUs (AMD EPYC).", "Our DFT code, r²SCAN DFPT Γ-point phonons, permittivity and Born charges with their ground state (16 atoms, 50 k-points, further k-points of its own for the field's response): 37 s on 16 vCPUs (AMD EPYC).", "pydefect, finite-size charge corrections, 21 runs: 2 to 4 s each on 4 vCPUs, summing to 57 s.", "Its runs, timed or not, include those on the perfect crystal, and the semilocal search for the defect's structures."]}}